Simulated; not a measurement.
{"formula": "Bi2In4S9", "space_group": "P-3c1", "property": "point defect", "of": {"defect": "Sn on In's site", "site": ["In", "4d", "1/3", "2/3", 0.0199]}, "method": {"name": "DD-RSH-CAM supercell at one k-point, with the atoms held where r²SCAN left them after a search in PBEsol, and corrected for its size", "program": "VASP 6.6.1, with our DFT code for the band gap and the permittivities, and pydefect 0.10.1 for the correction", "known_error": "Seventeen donors' levels were 0.19 eV from measured ones on average, but the six deeper than 0.1 eV were 0.4 off and the worst 1.7."}, "notes": ["Charges from +1 to −1 were calculated, in a supercell of 90 atoms whose images lie 11.7 Å apart. There, at one mean-value k-point, away from Γ, VASP relaxed twelve defect structures with PBEsol, and then, with r²SCAN, the best at each charge that the defect held. A relaxation stops, often at its first step in the second functional, once it is predicted to gain under 4 meV more in the first or 8 meV in the second, and that gain is counted. One that runs out of steps may have up to 50 meV left. The size correction (after Kumagai and Oba) uses a static permittivity of 25 to 29 by axis. Of two sites it is on the one that is lowest at a charge of +1, by 0.16 eV in PBEsol. Its other charges were started only there, and on another site its levels may differ.", "VASP then ran DD-RSH-CAM on four of the defect's structures and on the perfect cell, with the atoms held. Those are the states that were stable in r²SCAN or might become so, and the hybrid hasn't tested any other charge. The valence-band top is the perfect cell's highest level, moved by r²SCAN's step from its k-point to the true top, and the gap of 2.0 eV is DD-RSH-CAM's by our DFT code. These values leave out spin–orbit coupling, which narrows the ground state's gap by 0.22 eV. DD-RSH-CAM's share of exact exchange falls from 100% at short range to 11% at long range, which is the inverse of the crystal's electronic permittivity, and is half way between at 0.4 Å.", "Only the nearest neighbours are listed, so longer bonds may be left out.", "The remaining notes are on the crystal's structure and ground state.", "Without spin–orbit coupling, the gap in r²SCAN of a compound of Pb, Bi or Po can be far wider than the real one, as it is in PbTe and Bi₂Te₃.", "With spin–orbit coupling a gap in r²SCAN is usually too narrow, so it needn't be nearer the real one than the gap without."], "caution": "Some of these results are doubtful; see the notes after them.", "structure": {"cell": {"a": 6.765, "c": 18.208}, "sites": [["Bi", "4c", 0, 0, 0.146], ["In", "4d", "1/3", "2/3", 0.0199], ["In", "4d", "1/3", "2/3", 0.3154], ["S", "6f", 0.32, 0, 0.25], ["S", "12g", 0.0343, 0.3829, 0.919]], "relaxed_in": "r²SCAN", "starting_structure": "a calculated one from the Alexandria database"}, "values": {"host_band_gap_eV": 2.04, "stable_charges": [1, -1], "further_charges_may_be_stable": true, "transition_levels": [{"charges": "+1/-1", "above_valence_band_eV": 1.51, "below_conduction_band_eV": 0.53}]}, "ground_state": {"method": "r²SCAN", "program": "our DFT code", "energy_above_hull_meV_per_atom": 54, "magnetic_order": "none"}, "notes_on_the_results": {"notes": ["As the Fermi level rises through the gap, the defect's charge goes from +1 to −1. (+1/−1) lies 1.51 eV above the valence-band top and 0.53 eV below the conduction-band bottom. It takes more than one electron at once, but there the charge 0 lies 0.09 eV higher, so near that a negative U isn't shown.", "Counting from the valence-band top, the study from r²SCAN's energies, in HSE06's gap of 2.0 eV, has (+1/0) at 1.36 eV; (0/−1) at 1.47 eV. That puts (+1/0) 0.59 eV and (0/−1) 0.48 eV below HSE06's conduction-band bottom. That study's energy at a charge of 0 isn't plain r²SCAN's, whose self-interaction tends to spread a carrier. The trapped electron's energy is taken from its orbital, as calculated in the same structure without that carrier. Not all of that study's levels are settled.", "At a charge of +1, it has 6 S at 2.54 to 2.63 Å, where In had 6 S at 2.59 to 2.70 Å. At a charge of −1, it has 6 S at 2.76 to 2.84 Å, where In had 6 S at 2.59 to 2.70 Å.", "With self-interaction taken out, the study in r²SCAN traps an electron 0.59 eV from the conduction-band bottom, at a charge of 0. Methods can differ by half an eV or more on such a carrier, even on one structure.", "The remaining notes are on the crystal's structure and ground state.", "Another structure of this formula, a measured one (COD 2107395) in space group P2_1/m, lies 48 meV per atom below the crystal.", "The ground state's band edges weren't searched for again with spin–orbit coupling, so its gap with that may be too wide."]}, "run_times": {"this_property": ["Our DFT code, r²SCAN DFPT permittivity and Born charges with their ground state (30 atoms, 36 k-points, further k-points of its own for the field's response): 38 s on 16 vCPUs (AMD EPYC).", "Our DFT code, RPA@r²SCAN dielectric matrix at one q-point with its ground state (30 atoms, 4 k-points, 3,010 empty bands, 100 eV screening cutoff): 6.1 min on 16 vCPUs (Intel Xeon).", "Our DFT code, DD-RSH-CAM single point (30 atoms, 36 k-points): 5.9 min on 32 vCPUs (Intel Xeon).", "Our DFT code, DD-RSH-CAM's screened stand-in single point with band energies (30 atoms, 36 k-points, bands at 2 k-points): 7.2 min on 32 vCPUs (Intel Xeon).", "Our DFT code, r²SCAN single point (30 atoms, 36 k-points): 20 s on 4 vCPUs (AMD EPYC).", "Our DFT code, HSE06 single point with band energies (30 atoms, 36 k-points, bands at 2 k-points): 3.6 min on 32 vCPUs (AMD EPYC).", "Our DFT code, r²SCAN single point with band energies (30 atoms, 36 k-points, bands at 4 k-points): 18 s on 16 vCPUs (AMD EPYC).", "Our DFT code, r²SCAN DFPT Γ-point phonons, permittivity and Born charges with their ground state (30 atoms, 36 k-points, further k-points of its own for the field's response): 2.3 min on 16 vCPUs (AMD EPYC).", "pydefect, finite-size charge corrections, 19 runs: 2 to 3 s each on 4 vCPUs (AMD EPYC), summing to 50 s.", "Its runs, timed or not, include those on the perfect crystal, and the semilocal search for the defect's structures."]}}